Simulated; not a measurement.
{"formula": "BaZn13", "space_group": "Fm-3c", "property": "orbital make-up of the electronic states", "method": {"name": "r²SCAN, with Löwdin's projections of the states", "program": "our DFT code", "known_error": "In our tests on 61 crystals, our DFT code and VASP agreed within 0.05 eV on a centre and 1 point on a share nine times in ten, but another choice of orbitals often changes a share by 10 to 60% of itself, and typically moves a centre by 0.1 eV, or by 0.3 for an early metal's d and 0.7 for a metal's p."}, "notes": ["Our DFT code projects the states on free atoms' orbitals, made orthogonal by Löwdin's method, and our own script averages over energy, so counts and shares are approximate.", "A shell's centre is the mean energy of the middle 80% of its filled states, over all its element's atoms, and its marks are the means around their 10% and 90% points. Its count includes its share of the bonds, so a formally empty shell has one too.", "In our tests against measurement (in arXiv:1505.05245 and arXiv:2007.11150), r²SCAN put the d states of Zn and Cd 1.6 to 3.2 eV too high.", "Energies are from the Fermi level, and states are counted down to −17 eV. A shell may have gaps between its marks, so its centre is a mean and needn't be a level. Weight in a distant band can pull a mark far out, and the centre too.", "Densities of states are of both spins, and are converged to about 5%, except beside narrow peaks and in dips. Those at the Fermi level are averaged over about 0.1 eV, so beside a steep edge they take in its tail.", "The empty d shell of Ba is projected on for the shares, and not for the counts.", "The d shell of Ba is wide enough to take in part of the neighbours' states, so its weight at the Fermi level can be too high.", "These states are calculated without spin–orbit coupling, which would split Ba 5p."], "caution": "Some of these results are doubtful; see the notes after them.", "structure": {"cell": {"a": 12.192}, "sites": [["Ba", "8a", 0.25, 0.25, 0.25], ["Zn", "8b", 0, 0, 0], ["Zn", "96i", 0, 0.1194, 0.1786]], "relaxed_in": "r²SCAN", "starting_structure": "a calculated one from the Materials Project"}, "values": {"filled_shells": {"Ba 5p": {"electrons_per_atom": 6.0, "centre_eV": -13.59, "lower_mark_eV": -13.6, "upper_mark_eV": -13.1}, "Zn 3d": {"electrons_per_atom": 10.0, "centre_eV": -7.97, "lower_mark_eV": -8.7, "upper_mark_eV": -7.4}}, "states_at_the_fermi_level_per_eV_per_atom": 0.15, "mean_states_per_eV_per_atom_in_ranges_from_the_fermi_level": {"−1.5 to 0 eV": 0.26, "−0.3 to 0 eV": 0.11, "0 to 0.3 eV": 0.24, "0 to 1.5 eV": 0.25}, "shares_at_the_fermi_level_percent": {"Ba 5d": 23, "Zn 3d": 3, "the rest": 74}, "states_at_the_fermi_level_per_eV_per_atom_of_its_element": {"Ba 5d": 0.5, "Zn 3d": 0.005}}, "ground_state": {"method": "r²SCAN", "program": "our DFT code", "energy_above_hull_meV_per_atom": 0, "magnetic_order": "none"}, "notes_on_the_results": {"notes": ["Within 1.5 eV of the Fermi level the density of states, per eV and atom and averaged over about 0.1 eV, is highest (0.42) at −1.15 eV. Within 1.5 eV of the Fermi level it is lowest (0.099) at −0.25 eV.", "The rest of the states lies in shells that aren't named, such as most elements' outer s, or in no orbital, as between the atoms. At the Fermi level it is so large that the named shells are a poor description. Most metals' empty p shells aren't projected on, so their neighbours' counts and shares take in part of that weight."]}, "run_times": {"this_property": ["Our DFT code, r²SCAN single point with density of states, 2 runs (28 atoms, 5×5×5 k-mesh, 10×10×10 k-mesh for the density of states): 35 to 37 s each on 16 vCPUs (AMD EPYC).", "Of these, the runs added for the analysis of the shells (methods run: r²SCAN) used 9.3 vCPU-minutes.", "Of these, the runs added for the analysis of the Fermi level (methods run: r²SCAN) used 9.9 vCPU-minutes.", "A calculation may also rest on runs that weren't added for it."]}}